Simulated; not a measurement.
{"formula": "Cu4CrSe4", "space_group": "I-42m", "property": "magnetic moments under pressure", "method": {"name": "r²SCAN, from cells of slightly less and more volume with the shape and atoms relaxed, at 0 K", "program": "dft", "known_error": "In our tests of r²SCAN on three strongly magnetic metals, the net moment's fall with pressure was within 12% of the measured one in two of them, but three times too small in YFe₂, and in 29 crystals whose d ln m/d ln V was 1 or more, another meta-GGA found no magnetic order in half, and typically differed by a factor of two in the rest."}, "notes": ["The remaining notes are on the crystal's structure and ground state.", "r²SCAN can give a metal moments that are too large, or that the real one lacks, and can choose the wrong order."], "values": {"log_moment_slope_with_log_volume": 0.35, "hydrostatic_bulk_modulus_GPa": 66.9}, "structure": {"cell": {"a": 5.578, "c": 11.234}, "sites": [["Cu", "4c", 0, 0.5, 0], ["Cu", "4e", 0, 0, 0.2461], ["Cr", "2a", 0, 0, 0], ["Se", "8i", 0.2502, 0.2502, 0.1252]], "relaxed_in": "r²SCAN", "starting_structure": "a calculated one from the Alexandria database"}, "ground_state": {"method": "r²SCAN", "program": "dft", "energy_above_hull_meV_per_atom": 89, "magnetic_order": "ferromagnetic"}, "notes_on_the_results": {"notes": ["With 2% less and more volume (steps of 0.02 in ln V), and the shape and atoms relaxed, in the same magnetic order, the pressure changes by +1.40 and −1.27 GPa, which is a bulk modulus of 66.9 GPa. Each 1% of volume changes a by 0.36% and c by 0.27%.", "The integral of the spin density's size, which is 0.48 μB per atom, changes by −0.70% when squeezed and by +0.70% when stretched, so d ln m/d ln V is 0.35. The net moment doesn't change."]}, "run_times": {"this_property": ["r²SCAN relaxation in a fixed cell, 5 runs (9 atoms, 600 k-points, spin-polarised): from 40 s (2 steps) to 83 s (4 steps) on 16 vCPUs, summing to 4.9 min."]}}